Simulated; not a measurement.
{"formula": "K2PbSnO4", "space_group": "Pmn2_1", "property": "spin–orbit splittings at the band edges", "method": {"name": "r²SCAN with spin–orbit coupling", "program": "dft", "known_error": "In our tests on 11 semiconductors with no atom heavier than tellurium, r²SCAN's split-off energies were typically 5% under the measured ones (in Carrier and Wei, arXiv:cond-mat/0403409), while its gaps are usually too narrow, and its spin splittings have had only one test against measurement (Sakano et al., arXiv:1205.3005)."}, "notes": ["The bands, and so the gap, were made self-consistent with spin–orbit coupling, with no atom moved.", "Coordinates of k are in the reciprocal axes of the conventional cell.", "The remaining notes are on the crystal's structure and ground state.", "The gap in r²SCAN is typically 20 to 30% too narrow, by our tests.", "With spin–orbit coupling a gap in r²SCAN is usually too narrow, so it needn't be nearer the real one than the gap without."], "values": {"r²SCAN_gap_without_the_coupling_eV": 3.0, "r²SCAN_gap_with_the_coupling_eV": 2.86, "valence_top_at": "near k = (0.5, 0.47, 0.44)", "conduction_bottom_at": "near k = (0.5, 0.49, 0.07)", "valence_spin_splitting_meV": 0, "valence_spin_splitting_coefficient_α_eV_Å": "under 0.05", "conduction_spin_splitting_meV": 75, "conduction_spin_splitting_coefficient_α_eV_Å": 0.48}, "structure": {"cell": {"a": 8.324, "b": 6.84, "c": 5.642}, "sites": [["K", "4b", 0.242, 0.1762, 0], ["Pb", "2a", 0, 0.7102, 0.0055], ["Sn", "2a", 0, 0.3564, 0.53], ["O", "2a", 0, 0.4116, 0.8782], ["O", "2a", 0, 0.6185, 0.3809], ["O", "4b", 0.2, 0.2136, 0.4779]], "relaxed_in": "r²SCAN", "starting_structure": "a calculated one from the Alexandria database"}, "ground_state": {"method": "r²SCAN", "program": "dft", "energy_above_hull_meV_per_atom": 70, "magnetic_order": "none"}, "notes_on_the_results": {"notes": ["Without the coupling, neither edge is a threefold level that lies clear of the other bands, so no split-off energy is given.", "Spins at the valence edge: the band's two branches lie within 1 meV of each other. Near the zone-boundary point k = (0.5, 0.5, 0.5) they have no splitting that is linear in k, or one with a coefficient under 0.05 eV Å.", "Spins at the conduction edge: the band's two branches lie 75 meV apart. The edge lies 0.078 Å⁻¹ from the zone-boundary point k = (0.5, 0.5, 0), where time reversal makes them meet, and 17 meV lower than the band there. Near that point they part by 2αk, with a linear coefficient α of 0.48 eV Å along [0 0 1], 0.14 along [1 0 0], and next to nothing at right angles to both. The spins keep mostly to one axis, along [0 1 0]. Their component along it makes up 100% of their squared length, with each direction of k weighted by its splitting squared. But the spin–orbit field that splits the branches keeps less to one axis than the spins do, since they follow it more fully along some axes than along others. The field's share, which is the largest α² over the sum of α² along α's three principal axes, is 93%, and counts as the overall share. Rashba's pattern makes up 50% of the spins' squared length, with the same weights."]}, "run_times": {"this_property": ["r²SCAN+SOC single point with band energies (16 atoms, 36 k-points, with a search for the band edges over many further k-points): 2.6 min on 16 vCPUs (Intel Xeon)."]}}